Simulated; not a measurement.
{"material": "amorphous Hf₆₈Y₃₂ oxide", "family": "amorphous high-κ oxides", "design": {"base": "Hf", "second": "Y", "second_percent": 32, "third": null, "third_percent": 0, "fourth": null, "fourth_percent": 0, "nitrogen": 0}, "nominal_atomic_percent": {"Hf": 23.94, "O": 64.79, "Y": 11.27}, "method": "One cell of this glass, which learned potentials quenched from the melt and DFT then relaxed. One cell's values scatter about the glass's. Springs kept the hot anions from pairing. So fast a quench leaves more disorder than a real glass has, and the composition may really crystallise or unmix. VASP then calculated the cells in r²SCAN+rVV10 at one k-point, without spin. A cell counts as relaxed if no force is over 0.15 eV/Å. A learned potential proposes how the ions follow a strain or a field, and directions in which it slides are pinned. That can leave one cell's modulus a fifth too high. The moduli are Voigt's averages, an upper bound. Neighbours are counted within 1.32 times the cation's usual distance to its three nearest anions, and their means are over the cations. The mean bond length averages each kind of bond's median. The formation energy is from the elements' crystals and molecules, whose runs had their own cutoff and k-meshes, with no correction. The electrons' responses are plain r²SCAN's. The spectrum is of independent electrons on a finer mesh, with the empty bands raised by HSE06's shift. Tauc's line is fitted where α is 30,000 to 200,000 per cm, and no gap is given where it ends well below the cells' lowest transitions. The index is at 633 nm, from ε∞ in a finite field, with that spectrum's dispersion.", "check_against_measurements": {"summary": "Against measurements on dense films and bulk glasses of oxides and oxynitrides, this method's mean error, and its root-mean-square error in a change, were: density 1% low and 5% (45 cases); Young's modulus 18% low and 21% (29 cases); index 1% high and 3% (34 cases); dielectric constant κ 3% low and 37% (76 cases); Tauc gap 13% low and 23% (31 cases, and 1 with no value). Over amorphous materials of all sorts, they were 1% high and 2% for 50 bond lengths, and 1% high and 13% for 53 coordination numbers. No formation energy or thermal conductivity was compared.", "properties": {"density": {"bar": "met", "least_change_taken_as_resolved": "12%"}, "Young's modulus": {"bar": "missed, with an error in a change of 21% (23% among films), against a bar of 11% and 64% for predicting no change", "least_change_taken_as_resolved": "26%"}, "refractive index": {"bar": "missed, with an error in a change of 4.1% among films, against a bar of 3.5% and 19% for predicting no change", "least_change_taken_as_resolved": "7%"}, "dielectric constant κ": {"bar": "missed, with an error in a change of 37% (45% among films), against a bar of 15% and 90% for predicting no change", "least_change_taken_as_resolved": "57%"}, "Tauc gap": {"bar": "missed, with an error in a change of 23%, against a bar of 9% and 39% for predicting no change", "least_change_taken_as_resolved": "26%"}, "mean bond length": {"bar": "missed, with an error in a change of 2.7% among films, against a bar of 2% and 22% for predicting no change", "least_change_taken_as_resolved": "4%"}, "mean coordination number": {"bar": "missed, with an error in a change of 13% (15% among films), against a bar of 10% and 69% for predicting no change", "least_change_taken_as_resolved": "17%"}}}, "atoms_in_the_cell": {"Hf": 24, "O": 66, "Y": 12}, "density_g_per_cm3": 8.149, "youngs_modulus_gpa": 136.405, "mean_coordination": 6.389, "mean_bond_length_angstrom": 2.18, "formation_energy_ev_per_atom": -3.781, "static_dielectric_constant": 18.755, "refractive_index": 2.064, "tauc_gap_ev": 5.371, "bulk_modulus_gpa": 116.539, "shear_modulus_gpa": 52.266, "electronic_dielectric_constant": 4.137, "hse06_gap_between_levels_at_gamma_ev": 5.204, "failures": [], "structure_from_the_learned_potential": {"cubic_cell_side_angstrom": 10.968, "positions_angstrom": {"Hf": [[8.812, 2.334, 0.262], [0.373, 5.188, 9.769], [1.48, 9.308, 4.459], [6.729, 8.544, 1.289], [6.546, 5.456, 4.343], [9.831, 0.307, 5.684], [6.092, 3.881, 7.169], [0.889, 7.68, 1.046], [3.538, 9.148, 7.305], [5.331, 8.443, 4.663], [2.706, 10.219, 10.304], [9.244, 7.852, 10.259], [3.94, 6.383, 9.939], [3.345, 5.941, 6.797], [9.383, 5.493, 1.65], [3.795, 6.486, 2.111], [6.15, 0.123, 6.551], [5.656, 0.377, 10.405], [0.595, 1.811, 9.844], [8.575, 5.981, 7.078], [7.242, 0.355, 2.996], [8.687, 10.91, 8.84], [1.049, 6.015, 4.033], [6.212, 8.458, 8.806]], "O": [[8.159, 4.988, 3.229], [5.808, 1.693, 2.706], [4.529, 9.641, 9.498], [9.737, 9.19, 8.803], [5.194, 4.825, 9.014], [1.641, 3.604, 10.446], [0.378, 7.678, 5.021], [7.846, 9.319, 2.749], [5.69, 7.309, 10.529], [9.86, 3.537, 1.59], [3.895, 0.112, 0.675], [2.585, 5.17, 2.979], [6.674, 5.736, 6.43], [2.445, 5.53, 8.789], [7.364, 3.738, 0.553], [2.037, 5.116, 5.563], [8.362, 1.196, 4.523], [10.118, 3.289, 9.745], [4.097, 5.116, 0.532], [10.393, 6.864, 2.749], [1.283, 2.829, 7.948], [4.499, 6.551, 5.109], [5.081, 8.075, 2.546], [10.045, 8.678, 0.915], [5.676, 8.929, 6.718], [7.05, 7.437, 4.421], [3.429, 9.298, 5.065], [6.416, 1.947, 7.178], [9.076, 4.467, 5.777], [4.912, 2.229, 10.338], [8.807, 1.116, 1.889], [5.948, 10.479, 4.524], [2.918, 7.406, 0.396], [6.332, 10.555, 1.17], [7.566, 9.126, 10.379], [5.233, 5.136, 2.842], [3.079, 1.747, 4.832], [4.071, 0.149, 7.042], [10.255, 10.044, 4.054], [2.289, 7.624, 6.698], [3.989, 3.901, 6.937], [0.846, 10.324, 6.158], [0.851, 1.564, 0.889], [10.505, 5.593, 7.922], [6.581, 10.51, 8.557], [4.433, 7.369, 8.155], [0.602, 5.592, 0.882], [3.332, 2.738, 2.325], [7.527, 1.228, 10.111], [1.344, 9.605, 0.578], [1.67, 10.652, 3.053], [2.366, 0.978, 9.319], [0.355, 7.307, 9.9], [10.748, 2.07, 5.474], [0.181, 4.322, 3.561], [9.397, 5.726, 10.501], [7.899, 6.888, 1.036], [7.762, 7.09, 8.739], [9.241, 7.681, 6.375], [2.003, 7.647, 2.887], [7.861, 4.277, 8.263], [9.982, 0.599, 10.419], [8.225, 10.58, 6.707], [5.879, 3.714, 5.092], [2.011, 9.352, 8.56], [10.026, 1.085, 7.827]], "Y": [[3.357, 3.266, 9.091], [5.266, 3.321, 1.337], [1.351, 3.558, 1.712], [3.661, 0.684, 2.888], [3.704, 3.732, 4.452], [7.12, 5.339, 10.077], [10.146, 3.288, 7.334], [2.069, 1.222, 6.598], [9.176, 8.114, 4.186], [0.284, 8.086, 7.517], [9.348, 3.192, 3.985], [10.738, 10.786, 1.678]]}}, "structure_relaxed_by_dft": {"cubic_cell_side_angstrom": 10.929, "positions_angstrom": {"Hf": [[8.791, 2.331, 0.264], [0.379, 5.161, 9.716], [1.479, 9.244, 4.436], [6.705, 8.524, 1.264], [6.547, 5.411, 4.339], [9.808, 0.269, 5.697], [6.071, 3.871, 7.163], [0.886, 7.643, 1.044], [3.529, 9.138, 7.268], [5.317, 8.414, 4.635], [2.692, 10.178, 10.274], [9.219, 7.823, 10.206], [3.917, 6.39, 9.897], [3.346, 5.927, 6.763], [9.343, 5.457, 1.626], [3.793, 6.47, 2.113], [6.148, 0.141, 6.51], [5.617, 0.39, 10.358], [0.581, 1.792, 9.787], [8.525, 5.975, 7.053], [7.221, 0.344, 2.989], [8.64, 10.85, 8.838], [1.035, 5.971, 4.025], [6.192, 8.447, 8.752]], "O": [[8.136, 4.946, 3.198], [5.808, 1.702, 2.686], [4.513, 9.612, 9.468], [9.723, 9.157, 8.761], [5.163, 4.834, 8.974], [1.626, 3.58, 10.402], [0.36, 7.622, 5.024], [7.834, 9.29, 2.731], [5.665, 7.324, 10.489], [9.855, 3.516, 1.579], [3.872, 0.146, 0.667], [2.573, 5.153, 2.956], [6.611, 5.73, 6.429], [2.424, 5.534, 8.755], [7.359, 3.745, 0.572], [2.039, 5.09, 5.545], [8.307, 1.144, 4.56], [10.063, 3.273, 9.709], [4.105, 5.123, 0.529], [10.363, 6.811, 2.739], [1.242, 2.856, 7.922], [4.477, 6.53, 5.068], [5.063, 8.071, 2.53], [10.001, 8.622, 0.924], [5.663, 8.912, 6.689], [7.031, 7.394, 4.397], [3.43, 9.278, 5.038], [6.462, 1.948, 7.161], [8.97, 4.444, 5.73], [4.89, 2.246, 10.283], [8.797, 1.158, 1.94], [5.909, 10.447, 4.486], [2.904, 7.4, 0.401], [6.29, 10.518, 1.171], [7.564, 9.129, 10.318], [5.225, 5.128, 2.84], [3.065, 1.729, 4.81], [4.076, 0.171, 7.01], [10.247, 9.991, 4.046], [2.299, 7.61, 6.633], [3.967, 3.875, 6.916], [0.859, 10.269, 6.156], [0.851, 1.543, 0.873], [10.45, 5.58, 7.874], [6.535, 10.499, 8.524], [4.421, 7.351, 8.113], [0.597, 5.563, 0.863], [3.334, 2.727, 2.328], [7.484, 1.228, 10.105], [1.329, 9.567, 0.583], [1.676, 10.605, 3.043], [2.35, 0.97, 9.247], [0.358, 7.277, 9.861], [10.704, 2.039, 5.462], [0.19, 4.264, 3.573], [9.364, 5.704, 10.449], [7.855, 6.858, 1.008], [7.738, 7.071, 8.712], [9.183, 7.677, 6.351], [1.996, 7.63, 2.896], [7.839, 4.277, 8.246], [9.925, 0.586, 10.404], [8.197, 10.512, 6.721], [5.86, 3.684, 5.087], [2.012, 9.289, 8.544], [10.004, 1.066, 7.826]], "Y": [[3.334, 3.264, 9.057], [5.249, 3.32, 1.337], [1.355, 3.531, 1.705], [3.671, 0.663, 2.893], [3.691, 3.715, 4.436], [7.079, 5.339, 10.064], [10.052, 3.273, 7.306], [2.035, 1.242, 6.575], [9.145, 8.066, 4.157], [0.292, 8.039, 7.479], [9.308, 3.123, 3.933], [10.699, 10.743, 1.689]]}}, "run_times": ["melt and quench on the learned potential PET-MAD-S 1.6 (with VASP's single points, to correct its pressure), 5 runs (97 to 102 atoms): 4,033 to 11,276 s each on 4 vCPUs (AMD EPYC, Intel Xeon).", "r²SCAN+rVV10 relaxation in VASP, 6 runs (97 to 102 atoms): 285 to 1,017 s each on 16 vCPUs (AMD EPYC, Intel Xeon).", "r²SCAN response to a field in VASP, 4 runs (97 to 102 atoms): 1,213 to 3,642 s each on 16 vCPUs (AMD EPYC, Intel Xeon).", "r²SCAN+rVV10 force constants in VASP, 4 runs (97 to 102 atoms): 476 to 817 s each on 16 vCPUs (AMD EPYC, Intel Xeon).", "r²SCAN+rVV10 elastic constants in VASP, 6 runs (97 to 102 atoms): 798 to 1,555 s each on 16 vCPUs (AMD EPYC, Intel Xeon).", "HSE06 levels in VASP, 4 runs (97 to 102 atoms): 231 to 325 s each on 16 vCPUs (AMD EPYC).", "r²SCAN optical spectrum in VASP, 4 runs (97 to 102 atoms): 488 to 1,230 s each on 16 vCPUs (AMD EPYC, Intel Xeon).", "melt and quench on the learned potential PET-MAD-S 1.6 (97 atoms): 5,212 s on 4 vCPUs (Intel Xeon)."]}